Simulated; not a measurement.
{"formula": "KAlAs2O7", "space_group": "P-1", "property": "relaxed structure and formation energy", "method": {"name": "r²SCAN", "program": "dft", "known_error": "On oxides and halides in our tests, it missed measured formation enthalpies by 0.07 eV per atom and volumes by 1% on average. Its competing phases and elements may have used one too. Put on one zero, their energies agreed within 0.13 meV per atom in nine of ten, but about one magnetic run in fifty ended in another state."}, "notes": ["A learned potential took the relaxation's first steps, and DFT finished it. No distortion of lower symmetry was looked for, except any that an order of spins or orbitals brings, so the crystal may be unstable against one.", "The hull is built from a list of measured and predicted phases of these elements, in the same method. Most of those were relaxed by a learned potential and then loosely by DFT, which in a few left the potential's cell as it was.", "A label such as K1 counts that element's sites, in the structure's order.", "The formation energy is relative to bcc K, fcc Al, black As (not its usual form) and O₂ molecules.", "Our list of phases has no other structure of this formula, so none was compared.", "The gap in r²SCAN is typically 20 to 30% too narrow, by our tests."], "values": {"formation_energy_eV_per_atom": -1.978, "energy_above_hull_meV_per_atom": 0, "cohesive_energy_eV_per_atom": 4.71, "band_gap_eV": 4.21, "gap_is_direct": false, "least_direct_gap_eV": 4.28, "density_g_per_cm3": 3.69, "volume_Å3_per_atom": 13.43, "magnetic_order": "none", "dimensions_of_bonding": 3, "is_polar": false, "nearest_neighbours_Å": {"As–O": 1.65, "Al–O": 1.87, "K–O": 2.77}, "neighbours": {"K1": "10 O at 2.78 to 3.21 Å", "K2": "8 O at 2.77 to 3.19 Å [4 more O at 3.72 to 3.83 Å]", "Al": "6 O at 1.87 to 1.92 Å [AlO₆ octahedron, angles 85 to 92°]", "As1 and As2": "4 O at 1.65 to 1.78 Å [AsO₄ tetrahedron, angles 104 to 118°]", "O1": "1 As at 1.67 Å, 1 Al at 1.89 Å (As–O–Al 132°) and 2 K at 2.77 and 3.17 Å", "O2, O4, O6 and O7": "1 As at 1.65 to 1.67 Å, 1 Al at 1.87 to 1.92 Å (As–O–Al 128 to 146°) and 1 K at 2.78 to 2.84 Å", "O3": "2 As at 1.77 and 1.78 Å (118° apart) and 1 K at 3.19 Å", "O5": "1 As at 1.67 Å, 1 Al at 1.90 Å (As–O–Al 131°) and 2 K at 3.00 and 3.21 Å"}, "shortest_distances_of_other_pairs_Å": {"K–As": 3.43, "K–Al": 3.64}, "lowest_mixture_of_other_formulas": [{"formula": "AlAsO4", "space_group": "P3_121", "share_of_atoms": 0.545, "formation_energy_eV_per_atom": -2.175, "structure_is_from": "the Materials Project"}, {"formula": "KAsO3", "space_group": "Pbcn", "share_of_atoms": 0.455, "formation_energy_eV_per_atom": -1.671, "structure_is_from": "the Materials Project"}], "energy_above_that_mixture_meV_per_atom": -32}, "measured": ["Measured at an unlisted temperature: a = 6.192 Å, b = 6.297 Å, c = 8.106 Å, α = 96.60°, β = 104.52° and γ = 102.86° (Boughzala and Jouini, Acta Crystallographica C, 1995; COD 2003216). The relaxed volume is 0.7% larger. In the measured cell, the relaxed fractional coordinates put every atom within 0.02 Å of its measured place.", "Measured: density 3.712 g/cm³ (triclinic, calculated from lattice parameters, X-ray diffraction).", "Measured: volume 13.33 Å³/atom (293 K, diffraction)."], "structure": {"cell": {"a": 6.21, "b": 6.3, "c": 8.142, "alpha": 96.43, "beta": 104.74, "gamma": 102.87}, "sites": [["K", "1a", 0, 0, 0], ["K", "1b", 0, 0, 0.5], ["Al", "2i", 0.3763, 0.692, 0.2259], ["As", "2i", 0.173, 0.4678, 0.8109], ["As", "2i", 0.4872, 0.2459, 0.3357], ["O", "2i", 0.0955, 0.6909, 0.2775], ["O", "2i", 0.2153, 0.6503, 0.9865], ["O", "2i", 0.2235, 0.6282, 0.6512], ["O", "2i", 0.3191, 0.3825, 0.2198], ["O", "2i", 0.3371, 0.2898, 0.8212], ["O", "2i", 0.4216, 0.9947, 0.2203], ["O", "2i", 0.4564, 0.2468, 0.5328]], "relaxed_in": "r²SCAN", "before_relaxation": {"source": "a measured one from the Crystallography Open Database", "space_group": "P-1", "cell": {"a": 6.192, "b": 6.297, "c": 8.106, "alpha": 96.6, "beta": 104.52, "gamma": 102.86}, "sites": [["K", "1a", 0, 0, 0], ["K", "1b", 0, 0, 0.5], ["Al", "2i", 0.3752, 0.6911, 0.2262], ["As", "2i", 0.1735, 0.4681, 0.8103], ["As", "2i", 0.4865, 0.2457, 0.3356], ["O", "2i", 0.0944, 0.6892, 0.2787], ["O", "2i", 0.2153, 0.6505, 0.9871], ["O", "2i", 0.2257, 0.6274, 0.6523], ["O", "2i", 0.3179, 0.3807, 0.22], ["O", "2i", 0.3393, 0.2914, 0.8224], ["O", "2i", 0.4218, 0.9941, 0.221], ["O", "2i", 0.4569, 0.2484, 0.5329]]}}, "notes_on_the_results": {"notes": ["Through its 6 O, Al shares corners with 6 As. Through its 4 O, each As shares corners with 3 Al and 1 As (As–O–As 118°). That count leaves out K.", "The relaxed crystal is itself among the listed phases, one from the Materials Project, and the Materials Project or the COD lists a sample in its space group.", "No moments survive from a start with parallel spins.", "The band gap is indirect, from the zone-boundary point k = (0, 0, 0.5) to Γ. The least direct gap lies at Γ. Here k is in the reciprocal axes of the conventional cell."]}, "run_times": {"relaxation_and_ground_state": ["The learned potential PET-MAD, first guess at the structure, which DFT may not use (22 atoms): 16 s on 4 vCPUs (Intel Xeon).", "r²SCAN single point, 2 runs (22 atoms): 10 s (40 k-points, spin-polarised) and 16 s (144 k-points) on 16 vCPUs (AMD EPYC).", "r²SCAN relaxation (22 atoms, 40 k-points, 6 steps): 13 s on 16 vCPUs (AMD EPYC).", "r²SCAN single point with band energies, 2 runs (22 atoms, 40 k-points): 9 s (bands at 14 k-points) and 17 s (bands at 142 k-points) on 16 vCPUs (AMD EPYC).", "Together these used 18 vCPU-minutes."]}}